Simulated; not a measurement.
{"formula": "MgHfAu4", "space_group": "C2/m", "property": "relaxed structure and formation energy", "method": {"name": "r²SCAN", "program": "our DFT code", "known_error": "On alloys and other crystals with few anions or none in our tests, it missed measured formation enthalpies by 0.05 eV per atom and volumes by 1.5% on average. Its competing phases and elements may have used any of our builds. Put on one zero, their energies agreed within 0.13 meV per atom in nine of ten, but about one magnetic run in fifty ended in another state."}, "notes": ["A learned potential took the relaxation's first steps, and DFT finished it. No distortion of lower symmetry was looked for, except any that an order of spins or orbitals brings, so the crystal may be unstable against one.", "The values with spin–orbit coupling rest on a further run, with no atom moved. All the others leave it out. In our tests on six compounds, our DFT code and VASP differed by 0.01 eV per atom on average in the coupling's effect on the formation energy.", "The hull is built from a list of measured and predicted phases of these elements, in the same method. Most of those were relaxed by a learned potential and then loosely by DFT, which in a few left the potential's cell as it was.", "In our tests the cohesive energies of 22 transition metals missed by 0.4 eV per atom on average, and a compound carries its elements' errors in proportion.", "The states at the Fermi level are averaged over about 0.1 eV.", "A label such as Au1 counts that element's sites, in the structure's order.", "The formation energy is relative to hcp Mg, hcp Hf and fcc Au.", "Our list of phases has no other structure of this formula, so none was compared."], "structure": {"cell": {"a": 9.398, "b": 3.503, "c": 7.045, "beta": 111.59}, "sites": [["Mg", "2a", 0, 0, 0], ["Hf", "2c", 0, 0, 0.5], ["Au", "4i", 0.3366, 0, 0.6676], ["Au", "4i", 0.3374, 0, 0.169]], "relaxed_in": "r²SCAN", "before_relaxation": {"source": "a calculated one from the Alexandria database", "space_group": "C2/m", "cell": {"a": 9.503, "b": 3.495, "c": 7.167, "beta": 111.77}, "sites": [["Mg", "2a", 0, 0, 0], ["Hf", "2c", 0, 0, 0.5], ["Au", "4i", 0.3368, 0, 0.667], ["Au", "4i", 0.3378, 0, 0.1697]]}}, "values": {"formation_energy_eV_per_atom": -0.58, "energy_above_hull_meV_per_atom": 0, "cohesive_energy_eV_per_atom": 4.21, "band_gap_eV": 0.0, "states_at_fermi_level_per_eV_per_atom": 0.3, "unenhanced_sommerfeld_coefficient_mJ_per_K2_per_mol_of_atoms": 0.71, "density_g_per_cm3": 15.25, "volume_Å3_per_atom": 17.97, "magnetic_order": "none", "formation_energy_with_spin_orbit_eV_per_atom": -0.601, "band_gap_with_spin_orbit_eV": 0.0, "states_at_fermi_level_with_spin_orbit_per_eV_per_atom": 0.3, "dimensions_of_bonding": 3, "is_polar": false, "nearest_neighbours_Å": {"Au–Au": 2.85, "Hf–Au": 2.86, "Mg–Au": 2.86}, "neighbours": {"Mg": "10 Au (4 at 2.86, 4 at 2.87 and 2 at 2.95 Å)", "Hf": "10 Au (4 at 2.86, 4 at 2.87 and 2 at 2.94 Å) and 2 Hf at 3.50 Å", "Au1": "5 Au (1 at 2.85 and 4 at 2.91 Å), 3 Hf (2 at 2.86 and 1 at 2.94 Å) and 2 Mg at 2.87 Å", "Au2": "5 Au (1 at 2.85, 2 at 2.91 and 2 at 2.93 Å), 3 Mg (2 at 2.86 and 1 at 2.95 Å) and 2 Hf at 2.87 Å"}, "shortest_distances_of_other_pairs_Å": {"Mg–Mg": 3.5, "Mg–Hf": 3.52}, "lowest_mixture_of_other_formulas": [{"formula": "HfAu3", "space_group": "Pmmn", "share_of_atoms": 0.667, "formation_energy_eV_per_atom": -0.505, "structure_is_from": "the Materials Project"}, {"formula": "MgAu", "space_group": "Pm-3m", "share_of_atoms": 0.333, "formation_energy_eV_per_atom": -0.61, "structure_is_from": "the Materials Project"}], "energy_above_that_mixture_meV_per_atom": -40}, "notes_on_the_results": {"notes": ["The relaxed crystal is itself among the listed phases, one from Alexandria.", "No lower state came from starting with parallel or opposed spins."]}, "run_times": {"relaxation_and_ground_state": ["The learned potential PET-MAD, first guess at the structure, which DFT may not use (6 atoms): 17 s on 4 vCPUs (AMD EPYC).", "Our DFT code, r²SCAN single point, 6 runs (6 atoms): from 11 s (288 k-points, light settings) to 27 s (945 k-points) on 4 vCPUs (AMD EPYC), summing to 96 s.", "Our DFT code, r²SCAN single point, 4 runs (12 atoms, 144 k-points, spin-polarised, light settings): 10 to 15 s each on 16 vCPUs (AMD EPYC), summing to 47 s.", "Our DFT code, r²SCAN relaxation, 2 runs (6 atoms): 11 s (450 k-points, 5 steps) and 13 s (945 k-points, 4 steps) on 16 vCPUs (AMD EPYC).", "Our DFT code, r²SCAN single point with band energies (6 atoms, 480 k-points, bands at 516 k-points): 12 s on 16 vCPUs (AMD EPYC).", "Our DFT code, r²SCAN single point with density of states (6 atoms, 180 k-points, 1,440-point k-mesh for the density of states): 10 s on 16 vCPUs (AMD EPYC).", "Our DFT code, r²SCAN+SOC single point with density of states (6 atoms, 180 k-points, 1,440-point k-mesh for the density of states): 28 s on 16 vCPUs (AMD EPYC).", "Together these used 40 vCPU-minutes."]}}